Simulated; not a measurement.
{"formula": "ErSI", "space_group": "Pmmn", "property": "Bader charges", "method": {"name": "r²SCAN+rVV10, with Bader's analysis of the density", "program": "our DFT code", "known_error": "In our tests on ten compounds of lanthanides with 4f in the core, our DFT code's charge on the lanthanide was 0.03 to 0.08 e higher than VASP's, and no other element's differed by more."}, "notes": ["A Bader charge is not an oxidation state: in a salt it's usually smaller, and in an alloy it also counts how the atoms share the space.", "Our own script averages the atoms' charges, and gives any maximum of the density on a bond between two like atoms of a non-metal or metalloid to those atoms.", "The values leave out spin–orbit coupling.", "The remaining notes are on the crystal's structure and ground state.", "Er is calculated as trivalent, with its 4f electrons held in the core, so their moment and levels are left out. Its PAW file is pslibrary's, regenerated with an added f projector that was set by agreement with VASP.", "The gap in r²SCAN+rVV10 is usually too narrow, but the 4f levels that are left out, above all Pr's and Tb's, can really lie inside a wide gap, and make the real one narrower still.", "With spin–orbit coupling a gap in r²SCAN+rVV10 is usually too narrow, so it needn't be nearer the real one than the gap without.", "The ground state's values with spin–orbit coupling are our DFT code's without it, plus the changes that VASP finds in r²SCAN, since our DFT code can't add it with our PAW files that hold 4f electrons in the core."], "caution": "The crystal's structure or ground state is in some doubt; see the notes after the results.", "values": {"mean_charges_e": {"Er": 1.96, "S": -1.32, "I": -0.64}, "mean_basin_volumes_Å3": {"Er": 15.2, "S": 31.5, "I": 52.1}}, "structure": {"origin_choice": 2, "cell": {"a": 4.11, "b": 5.286, "c": 9.118}, "sites": [["Er", "2a", 0.25, 0.25, 0.12], ["S", "2b", 0.25, 0.75, 0.073], ["I", "2b", 0.25, 0.75, 0.6405]], "relaxed_in": "r²SCAN+rVV10", "starting_structure": "a calculated one, made by putting other elements into a structure from the Materials Project or the Crystallography Open Database and relaxing it with the learned potential PET-OMat"}, "ground_state": {"method": "r²SCAN+rVV10", "program": "our DFT code", "energy_above_hull_meV_per_atom": 0, "magnetic_order_without_4f_moments": "none"}, "notes_on_the_results": {"notes": ["The remaining notes are on the crystal's structure and ground state.", "Learned potentials relaxed some other structures of this formula and put them higher, and DFT didn't calculate them, so one may still be lower.", "The ground state's band edges weren't searched for again with spin–orbit coupling, so its gap with that may be too wide."]}, "run_times": {"this_property": ["Our DFT code, r²SCAN+rVV10 single point with Bader charges (6 atoms, 180 k-points): 26 s on 4 vCPUs (Intel Xeon)."]}}